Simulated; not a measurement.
{"formula": "Li2HPO3·H2O", "space_group": "P2_1/c", "property": "refractive index and optical absorption", "method": {"name": "r²SCAN+rVV10 by independent particles, moved to HSE06's gap, without excitons, local fields, phonons or spin–orbit coupling", "program": "dft", "known_error": "In our tests on 54 crystals with direct gaps over 1.2 eV, it missed the refractive index measured below the gap by 3% on average, while Abbe numbers were about a quarter too high, and absorption near the edge was often only half the measured."}, "notes": ["Local fields would lower the index and the absorption most for light polarised perpendicular to its layers. In our tests on four layered semiconductors, that index less the one within the layers was 0.2 to 0.6 too high, so a large birefringence may be half the real one, and a small one many times too small or of the wrong sign.", "The onsets share the error of HSE06's gap. In our tests on 19 crystals other than halides to which it gave over 6 eV, HSE06 missed the measured gap, mostly an edge of absorption, by 0.65 eV on average, and was usually too narrow.", "The remaining notes are on the crystal's structure and ground state.", "The gap in r²SCAN+rVV10 is typically 20 to 30% too narrow, by our tests."], "structure": {"cell": {"a": 4.985, "b": 8.975, "c": 16.646, "beta": 93.41}, "sites": [["Li", "4e", 0.1771, 0.1478, 0.0468], ["Li", "4e", 0.1887, 0.6796, 0.6114], ["Li", "4e", 0.3047, 0.6686, 0.9461], ["Li", "4e", 0.3069, 0.1569, 0.4399], ["H", "4e", 0.0755, 0.7358, 0.2511], ["H", "4e", 0.2271, 0.0111, 0.8078], ["H", "4e", 0.2271, 0.0632, 0.288], ["H", "4e", 0.3062, 0.0225, 0.6818], ["H", "4e", 0.2884, 0.0802, 0.1984], ["H", "4e", 0.3886, 0.7341, 0.2426], ["P", "4e", 0.2002, 0.0113, 0.602], ["P", "4e", 0.3023, 0.0019, 0.8905], ["O", "4e", 0.1054, 0.5066, 0.8952], ["O", "4e", 0.18, 0.6394, 0.4222], ["O", "4e", 0.185, 0.1425, 0.9276], ["O", "4e", 0.2238, 0.7112, 0.7281], ["O", "4e", 0.2623, 0.1378, 0.2473], ["O", "4e", 0.3021, 0.1481, 0.5581], ["O", "4e", 0.3106, 0.6331, 0.0671], ["O", "4e", 0.3907, 0.0002, 0.1028]], "relaxed_in": "r²SCAN+rVV10", "starting_structure": "a calculated one from the Materials Project"}, "values": {"refractive_index_at_long_wavelengths": 1.54, "electronic_permittivity": 2.36, "refractive_index_at_589_nm": 1.55, "refractive_index_at_589_nm_by_polarisation": {"at 36° from c": 1.54, "along b": 1.54, "at 32° from a": 1.56}, "birefringence_at_long_wavelengths": 0.026, "birefringence_at_589_nm": 0.026, "abbe_number": 73, "onset_of_direct_absorption_at_1_per_μm_eV": 8.24, "onset_above_band_gap_eV": 0.32, "onset_of_direct_absorption_at_10_per_μm_eV": 8.62, "direct_absorption_at_589_nm_per_μm": 0, "efficiency_of_an_ideal_solar_cell_0.5_μm_thick_by_direct_absorption_percent": 0.0}, "ground_state": {"method": "r²SCAN+rVV10", "program": "dft", "energy_above_hull_meV_per_atom": 18, "magnetic_order": "none"}, "notes_on_the_results": {"notes": ["Every transition is moved up by 1.09 eV, which makes the least direct gap 7.92 eV, as in HSE06. That is also its band gap.", "The transition across r²SCAN+rVV10's least direct gap, at Γ, is weak: its Kane energy 2|p|²/m is 0.18 eV, as a mean over polarisations. The first transition at that point whose mean Kane energy is 1 eV or more lies 0.71 eV higher.", "Direct absorption that is under 1 per μm, but can still matter in a thick piece, begins at the least direct gap of 7.92 eV.", "The polarisations' onsets lie close together: their spread, from where one reaches 1 per μm to where all do, is 0.07 eV.", "Up to 15 eV, the mean ε₂, smoothed by 0.1 eV, has peaks of 2.8 at 10.8 eV and 2.8 at 13.9 eV."]}, "run_times": {"this_property": ["HSE06 single point with band energies (80 atoms, 8 k-points, bands at 5 k-points): 32 s on 32 vCPUs (AMD EPYC).", "r²SCAN+rVV10 single point with independent-particle optics (80 atoms, 24 k-points, 359 bands, k·p interpolation between the k-points): 52 s on 16 vCPUs (AMD EPYC).", "r²SCAN+rVV10 single point with independent-particle optics (80 atoms, 24 k-points, 1 k-point for the optics, 145 empty bands): 52 s on 16 vCPUs (AMD EPYC).", "Together these used 45 vCPU-minutes."]}}